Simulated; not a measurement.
{"series": "The residual resistivity of Rh (fcc) with V on sites of Rh", "what_changes": "their number", "about": "These values are gathered from the members' own records, and the series may have further members that aren't given here. A pair of members is compared in the methods that have both. The methods disagree on it if two put it in opposite orders, each by more than any stated margin, and it's otherwise too close to tell if one is within that margin. Signs are counted likewise. A percentage is null where the mean size is within the margin. Agreement between methods doesn't show that they're right.", "quantities": [{"quantity": "the residual resistivity, in µΩ·cm", "methods_and_checks": ["The Kubo–Greenwood formula on plane-wave DFT in VASP, with our own extrapolation from an added scattering rate η to none, in three random supercells of about 200 sites, with their atoms at rest after relaxations by a learned potential and then PBEsol. The cells' scatter leaves a value unsure by several per cent or more, in all the methods alike, so close members' order is unsure. We didn't calculate whether a crystal would hold so much disorder. We compared about 680 of our results with about 3 defects for each 100 sites, in PBEsol, with the dilute limit by another method and program, which they needn't match exactly. In hosts with ample carriers, about 530 defects with no spin gave a median of 0.99 times that limit, with four fifths between 0.78 and 1.22 times, and all between 0.3 and 2.5. Another 70 weak scatterers, whose limit is under 5 µΩ·cm, gave 0.8 to 2.3 times, and 34 that were run with spin 0.2 to 1.9. In semimetals and other hosts with few carriers, 46 gave 0.1 to 3.3 times. That leaves out the cases that we call unresolved and ten whose guests lay in another place, and no larger amount was compared. The functionals share these errors, so their spread is no bound on them. This method narrowly passed its lab check on crystals. r²SCAN (or PBEsol, for three with moments) was off by a factor of 1.32 on average, where our limit for passing is 1.35, against the measured residual resistivities of 21 crystals with 2 to 26% of vacancies or solutes. It gave 0.6 to 1.3 times the measured value, but 3.5 times for one nitride whose perfect crystal is unstable. It put in the right order all ten pairs that differ only in amount, and whose measured values differ by over 20%. None had interstitials or exchanged atoms, and none was of NiAl, TiN, Ru, Mo, Rh or Ir."], "members": [{"member": "2.9 for each 100 of all its sites", "r²SCAN": 7.1, "PBEsol": 7.0, "LDA": 6.9}, {"member": "12.0 for each 100 of all its sites", "r²SCAN": 29.9, "PBEsol": 29.1, "LDA": 28.8}], "agreement": {"margin": 2.0, "all methods": {"on_each_member's_sign": {"agree": 2, "disagree": 0}, "on_each_pair's_order": {"agree": 1, "disagree": 0}}, "PBEsol against r²SCAN": {"on_each_member's_sign": {"agree": 2, "disagree": 0}, "on_each_pair's_order": {"agree": 1, "disagree": 0}, "mean_difference": -0.45, "mean_absolute_difference_as_percent_of_the_mean_size": 2.4, "mean_absolute_difference_in_changes_between_members_as_percent_of_their_mean_size": 3.1}, "LDA against r²SCAN": {"on_each_member's_sign": {"agree": 2, "disagree": 0}, "on_each_pair's_order": {"agree": 1, "disagree": 0}, "mean_difference": -0.65, "mean_absolute_difference_as_percent_of_the_mean_size": 3.5, "mean_absolute_difference_in_changes_between_members_as_percent_of_their_mean_size": 3.9}}}]}